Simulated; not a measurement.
{"series": "On fluorides and fluorinated surfaces, CH₃OH hands one OCH₃ to a metal atom, and leaves with one of the surface's halogen atoms", "what_changes": "the surface", "about": "These values are gathered from the members' own records, and the series may have further members that aren't given here. A pair of members is compared in the methods that have both. The methods disagree on it if two put it in opposite orders, each by more than any stated margin, and it's otherwise too close to tell if one is within that margin. Signs are counted likewise. A percentage is null where the mean size is within the margin. Agreement between methods doesn't show that they're right.", "quantities": [{"quantity": "the barrier from the lowest earlier minimum on the surface to the saddle, in eV", "methods_and_checks": [{"for": ["LiF(100)", "fluorinated wurtzite ZnO(10-10), with 11.9 F per nm²", "fluorinated β-Ga₂O₃(010), with 11.6 F per nm²", "β-ZrF₄(100)"], "about": "A model of a step in thermal atomic layer etching. Materials and reagents are varied systematically, so this pair needn't be a known or workable etch. A star marks what is bound to the surface. Each gas is the one written molecule, though some would condense or form dimers, as those of Al and Ga do strongly. Plane-wave PAW DFT on slabs in the DFT code, with no zero-point terms. A learned potential proposed the structures, r²SCAN+rVV10 converged them, and any other method is a single point on those. This sort missed our check against the temperatures at which chlorosilanes begin to exchange Cl for F on fluoride powders, which tests only an order. Over 14 cases, the path's highest point over the free reagent in r²SCAN+rVV10 put 16 of 22 like pairs (73%) in the measured order, where the mark was 75% and chance gives 50%. No other reagent or sort of surface was tested. Si(CH₃)₄, which doesn't react, lay above SiCl₄ on 5 of the 5 fluorides that have both values, where the mark was 5 of 6. No single step's measured barrier was found. RPBE has no dispersion term, so can put a state that dispersion binds, as it does a large adsorbed molecule, far too high. The methods' agreement is therefore also counted without it. A search with twice the effort and another seed led DFT to a highest saddle or a product over 0.1 eV lower in 8 of 28 repeated cases (by up to 1.19 eV), and to another sort of outcome in 3. On bare oxides alone, it found a lower one in 4 of 7. "}, {"for": ["α-cristobalite SiO₂(101) with 4.9 F per nm²"], "about": "A model of a step in thermal atomic layer etching. Materials and reagents are varied systematically, so this pair needn't be a known or workable etch. A star marks what is bound to the surface. Each gas is the one written molecule, though some would condense or form dimers, as those of Al and Ga do strongly. Plane-wave PAW DFT on slabs in the DFT code, with no zero-point terms. A learned potential proposed the structures, r²SCAN+rVV10 converged them, and any other method is a single point on those. This sort missed our check against the temperatures at which chlorosilanes begin to exchange Cl for F on fluoride powders, which tests only an order. Over 14 cases, the path's highest point over the free reagent in r²SCAN+rVV10 put 16 of 22 like pairs (73%) in the measured order, where the mark was 75% and chance gives 50%. No other reagent or sort of surface was tested. Si(CH₃)₄, which doesn't react, lay above SiCl₄ on 5 of the 5 fluorides that have both values, where the mark was 5 of 6. No single step's measured barrier was found. RPBE has no dispersion term, so can put a state that dispersion binds, as it does a large adsorbed molecule, far too high. The methods' agreement is therefore also counted without it. A value “on a cluster” is a hybrid's on the slab, corrected to the named method on a cluster that is cut from it, and so isn't independent of that hybrid's. A search with twice the effort and another seed led DFT to a highest saddle or a product over 0.1 eV lower in 8 of 28 repeated cases (by up to 1.19 eV), and to another sort of outcome in 3. On bare oxides alone, it found a lower one in 4 of 7. "}], "members": [{"member": "LiF(100)", "note": "F* + CH₃OH → OCH₃* + HF. H goes to a bridging F of the same Li atom. In r²SCAN+rVV10 this path's own products lie 0.1 eV above the saddle. Its own record lists a doubt.", "r²SCAN+rVV10": 1.34, "HSE06-D3(BJ)": 1.31, "rev-vdW-DF2": 1.33, "RPBE": 1.41, "ωB97M-V": 1.35}, {"member": "fluorinated wurtzite ZnO(10-10), with 11.9 F per nm²", "note": "F* + CH₃OH → OCH₃* + HF. H goes to a bridging F of the same Zn atom. The path starts after a move of one of the surface's F, whose barrier is unknown. In r²SCAN+rVV10 this path's own products lie 0.3 eV above the saddle. It's on the prepared surface, which can rebuild to a lower form. Its own record lists a doubt.", "r²SCAN+rVV10": 0.64, "HSE06-D3(BJ)": 0.57, "rev-vdW-DF2": 0.46, "RPBE": 0.26, "ωB97M-V": 0.63}, {"member": "fluorinated β-Ga₂O₃(010), with 11.6 F per nm²", "note": "F* + CH₃OH → OCH₃* + HF. H goes to a bridging F of the same Ga atom. In r²SCAN+rVV10 this path's own products lie 0.5 eV above the saddle. It's on the prepared surface, which can rebuild to a lower form.", "r²SCAN+rVV10": 1.18, "HSE06-D3(BJ)": 1.18, "rev-vdW-DF2": 1.09, "RPBE": 1.11, "ωB97M-V": 1.16}, {"member": "α-cristobalite SiO₂(101) with 4.9 F per nm²", "note": "F* + CH₃OH → OCH₃* + HF. H goes to a terminal F of the same Si atom.", "r²SCAN+rVV10": 1.16, "CCSD(T) on a cluster": 1.35, "HSE06-D3(BJ)": 1.21, "rev-vdW-DF2": 1.11, "RPBE": 1.34, "ωB97M-V": 1.24}, {"member": "β-ZrF₄(100)", "note": "F* + CH₃OH → OCH₃* + HF. H goes to a terminal F of the same Zr atom. In r²SCAN+rVV10 this path's own products lie 0.3 eV above the saddle. Its path's highest saddle is another motion's."}], "agreement": {"margin": 0.03, "all methods but RPBE and CCSD(T) on a cluster": {"on_each_member's_sign": {"agree": 4, "disagree": 0}, "on_each_pair's_order": {"agree": 5, "disagree": 0, "too_close_to_tell": 1}}, "all methods": {"on_each_member's_sign": {"agree": 4, "disagree": 0}, "on_each_pair's_order": {"agree": 5, "disagree": 0, "too_close_to_tell": 1}}, "HSE06-D3(BJ) against r²SCAN+rVV10": {"on_each_member's_sign": {"agree": 4, "disagree": 0}, "on_each_pair's_order": {"agree": 5, "disagree": 0, "too_close_to_tell": 1}, "mean_difference": -0.0125, "mean_absolute_difference_as_percent_of_the_mean_size": 3.5, "mean_absolute_difference_in_changes_between_members_as_percent_of_their_mean_size": 18.4}, "rev-vdW-DF2 against r²SCAN+rVV10": {"on_each_member's_sign": {"agree": 4, "disagree": 0}, "on_each_pair's_order": {"agree": 5, "disagree": 0, "too_close_to_tell": 1}, "mean_difference": -0.0825, "mean_absolute_difference_as_percent_of_the_mean_size": 7.6, "mean_absolute_difference_in_changes_between_members_as_percent_of_their_mean_size": 25.9}, "ωB97M-V against r²SCAN+rVV10": {"on_each_member's_sign": {"agree": 4, "disagree": 0}, "on_each_pair's_order": {"agree": 5, "disagree": 0, "too_close_to_tell": 1}, "mean_difference": 0.015, "mean_absolute_difference_as_percent_of_the_mean_size": 2.8, "mean_absolute_difference_in_changes_between_members_as_percent_of_their_mean_size": 15.1}, "RPBE against r²SCAN+rVV10": {"on_each_member's_sign": {"agree": 4, "disagree": 0}, "on_each_pair's_order": {"agree": 5, "disagree": 0, "too_close_to_tell": 1}, "mean_difference": -0.05, "mean_absolute_difference_as_percent_of_the_mean_size": 16.2, "mean_absolute_difference_in_changes_between_members_as_percent_of_their_mean_size": 85.8}}}, {"quantity": "the largest rise on the whole way from the reactants to the products, any desorption included, in eV", "methods_and_checks": [{"for": ["LiF(100)", "fluorinated wurtzite ZnO(10-10), with 11.9 F per nm²", "fluorinated β-Ga₂O₃(010), with 11.6 F per nm²", "β-ZrF₄(100)"], "about": "A model of a step in thermal atomic layer etching. Materials and reagents are varied systematically, so this pair needn't be a known or workable etch. A star marks what is bound to the surface. Each gas is the one written molecule, though some would condense or form dimers, as those of Al and Ga do strongly. Plane-wave PAW DFT on slabs in the DFT code, with no zero-point terms. A learned potential proposed the structures, r²SCAN+rVV10 converged them, and any other method is a single point on those. This sort missed our check against the temperatures at which chlorosilanes begin to exchange Cl for F on fluoride powders, which tests only an order. Over 14 cases, the path's highest point over the free reagent in r²SCAN+rVV10 put 16 of 22 like pairs (73%) in the measured order, where the mark was 75% and chance gives 50%. No other reagent or sort of surface was tested. Si(CH₃)₄, which doesn't react, lay above SiCl₄ on 5 of the 5 fluorides that have both values, where the mark was 5 of 6. No single step's measured barrier was found. RPBE has no dispersion term, so can put a state that dispersion binds, as it does a large adsorbed molecule, far too high. The methods' agreement is therefore also counted without it. A search with twice the effort and another seed led DFT to a highest saddle or a product over 0.1 eV lower in 8 of 28 repeated cases (by up to 1.19 eV), and to another sort of outcome in 3. On bare oxides alone, it found a lower one in 4 of 7. "}, {"for": ["α-cristobalite SiO₂(101) with 4.9 F per nm²"], "about": "A model of a step in thermal atomic layer etching. Materials and reagents are varied systematically, so this pair needn't be a known or workable etch. A star marks what is bound to the surface. Each gas is the one written molecule, though some would condense or form dimers, as those of Al and Ga do strongly. Plane-wave PAW DFT on slabs in the DFT code, with no zero-point terms. A learned potential proposed the structures, r²SCAN+rVV10 converged them, and any other method is a single point on those. This sort missed our check against the temperatures at which chlorosilanes begin to exchange Cl for F on fluoride powders, which tests only an order. Over 14 cases, the path's highest point over the free reagent in r²SCAN+rVV10 put 16 of 22 like pairs (73%) in the measured order, where the mark was 75% and chance gives 50%. No other reagent or sort of surface was tested. Si(CH₃)₄, which doesn't react, lay above SiCl₄ on 5 of the 5 fluorides that have both values, where the mark was 5 of 6. No single step's measured barrier was found. RPBE has no dispersion term, so can put a state that dispersion binds, as it does a large adsorbed molecule, far too high. The methods' agreement is therefore also counted without it. A value “on a cluster” is a hybrid's on the slab, corrected to the named method on a cluster that is cut from it, and so isn't independent of that hybrid's. A search with twice the effort and another seed led DFT to a highest saddle or a product over 0.1 eV lower in 8 of 28 repeated cases (by up to 1.19 eV), and to another sort of outcome in 3. On bare oxides alone, it found a lower one in 4 of 7. "}], "members": [{"member": "LiF(100)", "note": "F* + CH₃OH → OCH₃* + HF. H goes to a bridging F of the same Li atom. In r²SCAN+rVV10 this path's own products lie 0.1 eV above the saddle. Its own record lists a doubt.", "r²SCAN+rVV10": 1.46, "HSE06-D3(BJ)": 1.35, "rev-vdW-DF2": 1.37, "RPBE": 1.41, "ωB97M-V": 1.4}, {"member": "fluorinated wurtzite ZnO(10-10), with 11.9 F per nm²", "note": "F* + CH₃OH → OCH₃* + HF. H goes to a bridging F of the same Zn atom. The path starts after a move of one of the surface's F, whose barrier is unknown. In r²SCAN+rVV10 this path's own products lie 0.3 eV above the saddle. It's on the prepared surface, which can rebuild to a lower form. Its own record lists a doubt.", "r²SCAN+rVV10": 0.97, "HSE06-D3(BJ)": 0.76, "rev-vdW-DF2": 0.67, "RPBE": 0.28, "ωB97M-V": 0.88}, {"member": "fluorinated β-Ga₂O₃(010), with 11.6 F per nm²", "note": "F* + CH₃OH → OCH₃* + HF. H goes to a bridging F of the same Ga atom. In r²SCAN+rVV10 this path's own products lie 0.5 eV above the saddle. It's on the prepared surface, which can rebuild to a lower form.", "r²SCAN+rVV10": 1.67, "HSE06-D3(BJ)": 1.48, "rev-vdW-DF2": 1.37, "RPBE": 1.11, "ωB97M-V": 1.55}, {"member": "α-cristobalite SiO₂(101) with 4.9 F per nm²", "note": "F* + CH₃OH → OCH₃* + HF. H goes to a terminal F of the same Si atom.", "r²SCAN+rVV10": 1.16, "CCSD(T) on a cluster": 1.35, "HSE06-D3(BJ)": 1.21, "rev-vdW-DF2": 1.11, "RPBE": 1.44, "ωB97M-V": 1.24}, {"member": "β-ZrF₄(100)", "note": "F* + CH₃OH → OCH₃* + HF. H goes to a terminal F of the same Zr atom. In r²SCAN+rVV10 this path's own products lie 0.3 eV above the saddle. Its own record lists a doubt.", "r²SCAN+rVV10": 1.51, "HSE06-D3(BJ)": 1.31, "rev-vdW-DF2": 1.24, "RPBE": 0.99, "ωB97M-V": 1.49}], "agreement": {"margin": 0.03, "all methods but RPBE and CCSD(T) on a cluster": {"on_each_member's_sign": {"agree": 5, "disagree": 0}, "on_each_pair's_order": {"agree": 8, "disagree": 1, "too_close_to_tell": 1}}, "all methods": {"on_each_member's_sign": {"agree": 5, "disagree": 0}, "on_each_pair's_order": {"agree": 5, "disagree": 4, "too_close_to_tell": 1}}, "HSE06-D3(BJ) against r²SCAN+rVV10": {"on_each_member's_sign": {"agree": 5, "disagree": 0}, "on_each_pair's_order": {"agree": 9, "disagree": 1}, "mean_difference": -0.132, "mean_absolute_difference_as_percent_of_the_mean_size": 11.2, "mean_absolute_difference_in_changes_between_members_as_percent_of_their_mean_size": 34.9}, "rev-vdW-DF2 against r²SCAN+rVV10": {"on_each_member's_sign": {"agree": 5, "disagree": 0}, "on_each_pair's_order": {"agree": 8, "disagree": 1, "too_close_to_tell": 1}, "mean_difference": -0.202, "mean_absolute_difference_as_percent_of_the_mean_size": 14.9, "mean_absolute_difference_in_changes_between_members_as_percent_of_their_mean_size": 40.6}, "ωB97M-V against r²SCAN+rVV10": {"on_each_member's_sign": {"agree": 5, "disagree": 0}, "on_each_pair's_order": {"agree": 10, "disagree": 0}, "mean_difference": -0.042, "mean_absolute_difference_as_percent_of_the_mean_size": 5.5, "mean_absolute_difference_in_changes_between_members_as_percent_of_their_mean_size": 26.9}, "RPBE against r²SCAN+rVV10": {"on_each_member's_sign": {"agree": 5, "disagree": 0}, "on_each_pair's_order": {"agree": 5, "disagree": 4, "too_close_to_tell": 1}, "mean_difference": -0.308, "mean_absolute_difference_as_percent_of_the_mean_size": 31.0, "mean_absolute_difference_in_changes_between_members_as_percent_of_their_mean_size": 140.0}}}, {"quantity": "the saddle's energy from the gas, in eV", "methods_and_checks": [{"for": ["LiF(100)", "fluorinated wurtzite ZnO(10-10), with 11.9 F per nm²", "fluorinated β-Ga₂O₃(010), with 11.6 F per nm²", "β-ZrF₄(100)"], "about": "A model of a step in thermal atomic layer etching. Materials and reagents are varied systematically, so this pair needn't be a known or workable etch. A star marks what is bound to the surface. Each gas is the one written molecule, though some would condense or form dimers, as those of Al and Ga do strongly. Plane-wave PAW DFT on slabs in the DFT code, with no zero-point terms. A learned potential proposed the structures, r²SCAN+rVV10 converged them, and any other method is a single point on those. This sort missed our check against the temperatures at which chlorosilanes begin to exchange Cl for F on fluoride powders, which tests only an order. Over 14 cases, the path's highest point over the free reagent in r²SCAN+rVV10 put 16 of 22 like pairs (73%) in the measured order, where the mark was 75% and chance gives 50%. No other reagent or sort of surface was tested. Si(CH₃)₄, which doesn't react, lay above SiCl₄ on 5 of the 5 fluorides that have both values, where the mark was 5 of 6. No single step's measured barrier was found. RPBE has no dispersion term, so can put a state that dispersion binds, as it does a large adsorbed molecule, far too high. The methods' agreement is therefore also counted without it. A search with twice the effort and another seed led DFT to a highest saddle or a product over 0.1 eV lower in 8 of 28 repeated cases (by up to 1.19 eV), and to another sort of outcome in 3. On bare oxides alone, it found a lower one in 4 of 7. "}, {"for": ["α-cristobalite SiO₂(101) with 4.9 F per nm²"], "about": "A model of a step in thermal atomic layer etching. Materials and reagents are varied systematically, so this pair needn't be a known or workable etch. A star marks what is bound to the surface. Each gas is the one written molecule, though some would condense or form dimers, as those of Al and Ga do strongly. Plane-wave PAW DFT on slabs in the DFT code, with no zero-point terms. A learned potential proposed the structures, r²SCAN+rVV10 converged them, and any other method is a single point on those. This sort missed our check against the temperatures at which chlorosilanes begin to exchange Cl for F on fluoride powders, which tests only an order. Over 14 cases, the path's highest point over the free reagent in r²SCAN+rVV10 put 16 of 22 like pairs (73%) in the measured order, where the mark was 75% and chance gives 50%. No other reagent or sort of surface was tested. Si(CH₃)₄, which doesn't react, lay above SiCl₄ on 5 of the 5 fluorides that have both values, where the mark was 5 of 6. No single step's measured barrier was found. RPBE has no dispersion term, so can put a state that dispersion binds, as it does a large adsorbed molecule, far too high. The methods' agreement is therefore also counted without it. A value “on a cluster” is a hybrid's on the slab, corrected to the named method on a cluster that is cut from it, and so isn't independent of that hybrid's. A search with twice the effort and another seed led DFT to a highest saddle or a product over 0.1 eV lower in 8 of 28 repeated cases (by up to 1.19 eV), and to another sort of outcome in 3. On bare oxides alone, it found a lower one in 4 of 7. "}], "members": [{"member": "LiF(100)", "note": "F* + CH₃OH → OCH₃* + HF. H goes to a bridging F of the same Li atom. In r²SCAN+rVV10 this path's own products lie 0.1 eV above the saddle. Its own record lists a doubt.", "r²SCAN+rVV10": 0.9, "HSE06-D3(BJ)": 0.85, "rev-vdW-DF2": 0.98, "RPBE": 1.39, "ωB97M-V": 0.95}, {"member": "fluorinated wurtzite ZnO(10-10), with 11.9 F per nm²", "note": "F* + CH₃OH → OCH₃* + HF. H goes to a bridging F of the same Zn atom. The path starts after a move of one of the surface's F, whose barrier is unknown. In r²SCAN+rVV10 this path's own products lie 0.3 eV above the saddle. It's on the prepared surface, which can rebuild to a lower form. Its own record lists a doubt.", "r²SCAN+rVV10": -0.37, "HSE06-D3(BJ)": -0.24, "rev-vdW-DF2": -0.3, "RPBE": 0.28, "ωB97M-V": -0.33}, {"member": "fluorinated β-Ga₂O₃(010), with 11.6 F per nm²", "note": "F* + CH₃OH → OCH₃* + HF. H goes to a bridging F of the same Ga atom. In r²SCAN+rVV10 this path's own products lie 0.5 eV above the saddle. It's on the prepared surface, which can rebuild to a lower form.", "r²SCAN+rVV10": -0.67, "HSE06-D3(BJ)": -0.52, "rev-vdW-DF2": -0.51, "RPBE": 0.18, "ωB97M-V": -0.61}, {"member": "α-cristobalite SiO₂(101) with 4.9 F per nm²", "note": "F* + CH₃OH → OCH₃* + HF. H goes to a terminal F of the same Si atom.", "r²SCAN+rVV10": 0.73, "CCSD(T) on a cluster": 0.92, "HSE06-D3(BJ)": 0.85, "rev-vdW-DF2": 0.77, "RPBE": 1.44, "ωB97M-V": 0.81}, {"member": "β-ZrF₄(100)", "note": "F* + CH₃OH → OCH₃* + HF. H goes to a terminal F of the same Zr atom. In r²SCAN+rVV10 this path's own products lie 0.3 eV above the saddle. Its path's highest saddle is another motion's."}], "agreement": {"margin": 0.03, "all methods but RPBE and CCSD(T) on a cluster": {"on_each_member's_sign": {"agree": 4, "disagree": 0}, "on_each_pair's_order": {"agree": 5, "disagree": 0, "too_close_to_tell": 1}}, "all methods": {"on_each_member's_sign": {"agree": 2, "disagree": 2}, "on_each_pair's_order": {"agree": 5, "disagree": 1}}, "HSE06-D3(BJ) against r²SCAN+rVV10": {"on_each_member's_sign": {"agree": 4, "disagree": 0}, "on_each_pair's_order": {"agree": 5, "disagree": 0, "too_close_to_tell": 1}, "mean_difference": 0.0875, "mean_absolute_difference_as_percent_of_the_mean_size": 16.9, "mean_absolute_difference_in_changes_between_members_as_percent_of_their_mean_size": 10.5}, "rev-vdW-DF2 against r²SCAN+rVV10": {"on_each_member's_sign": {"agree": 4, "disagree": 0}, "on_each_pair's_order": {"agree": 6, "disagree": 0}, "mean_difference": 0.0875, "mean_absolute_difference_as_percent_of_the_mean_size": 13.1, "mean_absolute_difference_in_changes_between_members_as_percent_of_their_mean_size": 6.4}, "ωB97M-V against r²SCAN+rVV10": {"on_each_member's_sign": {"agree": 4, "disagree": 0}, "on_each_pair's_order": {"agree": 6, "disagree": 0}, "mean_difference": 0.0575, "mean_absolute_difference_as_percent_of_the_mean_size": 8.6, "mean_absolute_difference_in_changes_between_members_as_percent_of_their_mean_size": 2.2}, "RPBE against r²SCAN+rVV10": {"on_each_member's_sign": {"agree": 2, "disagree": 2}, "on_each_pair's_order": {"agree": 5, "disagree": 1}, "mean_difference": 0.675, "mean_absolute_difference_as_percent_of_the_mean_size": 101.1, "mean_absolute_difference_in_changes_between_members_as_percent_of_their_mean_size": 19.6}}}, {"quantity": "the adsorption energy, in eV", "methods_and_checks": [{"for": ["LiF(100)", "fluorinated wurtzite ZnO(10-10), with 11.9 F per nm²", "fluorinated β-Ga₂O₃(010), with 11.6 F per nm²", "β-ZrF₄(100)"], "about": "A model of a step in thermal atomic layer etching. Materials and reagents are varied systematically, so this pair needn't be a known or workable etch. A star marks what is bound to the surface. Each gas is the one written molecule, though some would condense or form dimers, as those of Al and Ga do strongly. Plane-wave PAW DFT on slabs in the DFT code, with no zero-point terms. A learned potential proposed the structures, r²SCAN+rVV10 converged them, and any other method is a single point on those. This sort missed our check against the temperatures at which chlorosilanes begin to exchange Cl for F on fluoride powders, which tests only an order. Over 14 cases, the path's highest point over the free reagent in r²SCAN+rVV10 put 16 of 22 like pairs (73%) in the measured order, where the mark was 75% and chance gives 50%. No other reagent or sort of surface was tested. Si(CH₃)₄, which doesn't react, lay above SiCl₄ on 5 of the 5 fluorides that have both values, where the mark was 5 of 6. No single step's measured barrier was found. RPBE has no dispersion term, so can put a state that dispersion binds, as it does a large adsorbed molecule, far too high. The methods' agreement is therefore also counted without it. A search with twice the effort and another seed led DFT to a highest saddle or a product over 0.1 eV lower in 8 of 28 repeated cases (by up to 1.19 eV), and to another sort of outcome in 3. On bare oxides alone, it found a lower one in 4 of 7. "}, {"for": ["α-cristobalite SiO₂(101) with 4.9 F per nm²"], "about": "A model of a step in thermal atomic layer etching. Materials and reagents are varied systematically, so this pair needn't be a known or workable etch. A star marks what is bound to the surface. Each gas is the one written molecule, though some would condense or form dimers, as those of Al and Ga do strongly. Plane-wave PAW DFT on slabs in the DFT code, with no zero-point terms. A learned potential proposed the structures, r²SCAN+rVV10 converged them, and any other method is a single point on those. This sort missed our check against the temperatures at which chlorosilanes begin to exchange Cl for F on fluoride powders, which tests only an order. Over 14 cases, the path's highest point over the free reagent in r²SCAN+rVV10 put 16 of 22 like pairs (73%) in the measured order, where the mark was 75% and chance gives 50%. No other reagent or sort of surface was tested. Si(CH₃)₄, which doesn't react, lay above SiCl₄ on 5 of the 5 fluorides that have both values, where the mark was 5 of 6. No single step's measured barrier was found. RPBE has no dispersion term, so can put a state that dispersion binds, as it does a large adsorbed molecule, far too high. The methods' agreement is therefore also counted without it. A value “on a cluster” is a hybrid's on the slab, corrected to the named method on a cluster that is cut from it, and so isn't independent of that hybrid's. A search with twice the effort and another seed led DFT to a highest saddle or a product over 0.1 eV lower in 8 of 28 repeated cases (by up to 1.19 eV), and to another sort of outcome in 3. On bare oxides alone, it found a lower one in 4 of 7. "}], "members": [{"member": "LiF(100)", "note": "F* + CH₃OH → OCH₃* + HF. Its own record lists a doubt.", "r²SCAN+rVV10": -0.44, "HSE06-D3(BJ)": -0.46, "rev-vdW-DF2": -0.35, "RPBE": -0.02, "ωB97M-V": -0.4}, {"member": "fluorinated wurtzite ZnO(10-10), with 11.9 F per nm²", "note": "F* + CH₃OH → OCH₃* + HF. It's on the prepared surface, which can rebuild to a lower form. Its own record lists a doubt.", "r²SCAN+rVV10": -1.01, "HSE06-D3(BJ)": -0.82, "rev-vdW-DF2": -0.76, "RPBE": 0.01, "ωB97M-V": -0.95}, {"member": "fluorinated β-Ga₂O₃(010), with 11.6 F per nm²", "note": "F* + CH₃OH → OCH₃* + HF. It's on the prepared surface, which can rebuild to a lower form.", "r²SCAN+rVV10": -1.84, "HSE06-D3(BJ)": -1.7, "rev-vdW-DF2": -1.6, "RPBE": -0.93, "ωB97M-V": -1.76}, {"member": "α-cristobalite SiO₂(101) with 4.9 F per nm²", "note": "F* + CH₃OH → OCH₃* + HF.", "r²SCAN+rVV10": -0.44, "CCSD(T) on a cluster": -0.43, "HSE06-D3(BJ)": -0.36, "rev-vdW-DF2": -0.34, "RPBE": 0.11, "ωB97M-V": -0.43}, {"member": "β-ZrF₄(100)", "note": "F* + CH₃OH → OCH₃* + HF. Its own record lists a doubt.", "r²SCAN+rVV10": -1.55, "HSE06-D3(BJ)": -1.42, "rev-vdW-DF2": -1.31, "RPBE": -0.52, "ωB97M-V": -1.55}], "agreement": {"margin": 0.03, "all methods but RPBE and CCSD(T) on a cluster": {"on_each_member's_sign": {"agree": 5, "disagree": 0}, "on_each_pair's_order": {"agree": 9, "disagree": 0, "too_close_to_tell": 1}}, "all methods": {"on_each_member's_sign": {"agree": 2, "disagree": 1, "too_close_to_tell": 2}, "on_each_pair's_order": {"agree": 8, "disagree": 0, "too_close_to_tell": 2}}, "HSE06-D3(BJ) against r²SCAN+rVV10": {"on_each_member's_sign": {"agree": 5, "disagree": 0}, "on_each_pair's_order": {"agree": 9, "disagree": 0, "too_close_to_tell": 1}, "mean_difference": 0.104, "mean_absolute_difference_as_percent_of_the_mean_size": 10.6, "mean_absolute_difference_in_changes_between_members_as_percent_of_their_mean_size": 12.3}, "rev-vdW-DF2 against r²SCAN+rVV10": {"on_each_member's_sign": {"agree": 5, "disagree": 0}, "on_each_pair's_order": {"agree": 9, "disagree": 0, "too_close_to_tell": 1}, "mean_difference": 0.184, "mean_absolute_difference_as_percent_of_the_mean_size": 17.4, "mean_absolute_difference_in_changes_between_members_as_percent_of_their_mean_size": 11.8}, "ωB97M-V against r²SCAN+rVV10": {"on_each_member's_sign": {"agree": 5, "disagree": 0}, "on_each_pair's_order": {"agree": 9, "disagree": 0, "too_close_to_tell": 1}, "mean_difference": 0.038, "mean_absolute_difference_as_percent_of_the_mean_size": 3.6, "mean_absolute_difference_in_changes_between_members_as_percent_of_their_mean_size": 5.4}, "RPBE against r²SCAN+rVV10": {"on_each_member's_sign": {"agree": 2, "disagree": 1, "too_close_to_tell": 2}, "on_each_pair's_order": {"agree": 8, "disagree": 0, "too_close_to_tell": 2}, "mean_difference": 0.786, "mean_absolute_difference_as_percent_of_the_mean_size": 74.4, "mean_absolute_difference_in_changes_between_members_as_percent_of_their_mean_size": 43.2}}}, {"quantity": "the reaction energy, in eV", "methods_and_checks": [{"for": ["LiF(100)", "fluorinated wurtzite ZnO(10-10), with 11.9 F per nm²", "fluorinated β-Ga₂O₃(010), with 11.6 F per nm²", "β-ZrF₄(100)"], "about": "A model of a step in thermal atomic layer etching. Materials and reagents are varied systematically, so this pair needn't be a known or workable etch. A star marks what is bound to the surface. Each gas is the one written molecule, though some would condense or form dimers, as those of Al and Ga do strongly. Plane-wave PAW DFT on slabs in the DFT code, with no zero-point terms. A learned potential proposed the structures, r²SCAN+rVV10 converged them, and any other method is a single point on those. This sort missed our check against the temperatures at which chlorosilanes begin to exchange Cl for F on fluoride powders, which tests only an order. Over 14 cases, the path's highest point over the free reagent in r²SCAN+rVV10 put 16 of 22 like pairs (73%) in the measured order, where the mark was 75% and chance gives 50%. No other reagent or sort of surface was tested. Si(CH₃)₄, which doesn't react, lay above SiCl₄ on 5 of the 5 fluorides that have both values, where the mark was 5 of 6. No single step's measured barrier was found. RPBE has no dispersion term, so can put a state that dispersion binds, as it does a large adsorbed molecule, far too high. The methods' agreement is therefore also counted without it. A search with twice the effort and another seed led DFT to a highest saddle or a product over 0.1 eV lower in 8 of 28 repeated cases (by up to 1.19 eV), and to another sort of outcome in 3. On bare oxides alone, it found a lower one in 4 of 7. "}, {"for": ["α-cristobalite SiO₂(101) with 4.9 F per nm²"], "about": "A model of a step in thermal atomic layer etching. Materials and reagents are varied systematically, so this pair needn't be a known or workable etch. A star marks what is bound to the surface. Each gas is the one written molecule, though some would condense or form dimers, as those of Al and Ga do strongly. Plane-wave PAW DFT on slabs in the DFT code, with no zero-point terms. A learned potential proposed the structures, r²SCAN+rVV10 converged them, and any other method is a single point on those. This sort missed our check against the temperatures at which chlorosilanes begin to exchange Cl for F on fluoride powders, which tests only an order. Over 14 cases, the path's highest point over the free reagent in r²SCAN+rVV10 put 16 of 22 like pairs (73%) in the measured order, where the mark was 75% and chance gives 50%. No other reagent or sort of surface was tested. Si(CH₃)₄, which doesn't react, lay above SiCl₄ on 5 of the 5 fluorides that have both values, where the mark was 5 of 6. No single step's measured barrier was found. RPBE has no dispersion term, so can put a state that dispersion binds, as it does a large adsorbed molecule, far too high. The methods' agreement is therefore also counted without it. A value “on a cluster” is a hybrid's on the slab, corrected to the named method on a cluster that is cut from it, and so isn't independent of that hybrid's. A search with twice the effort and another seed led DFT to a highest saddle or a product over 0.1 eV lower in 8 of 28 repeated cases (by up to 1.19 eV), and to another sort of outcome in 3. On bare oxides alone, it found a lower one in 4 of 7. "}], "members": [{"member": "LiF(100)", "note": "F* + CH₃OH → OCH₃* + HF. Its own record lists a doubt.", "r²SCAN+rVV10": 1.02, "HSE06-D3(BJ)": 0.89, "rev-vdW-DF2": 1.02, "RPBE": 1.27, "ωB97M-V": 1.0}, {"member": "fluorinated wurtzite ZnO(10-10), with 11.9 F per nm²", "note": "F* + CH₃OH → OCH₃* + HF. It's on the prepared surface, which can rebuild to a lower form. Its own record lists a doubt.", "r²SCAN+rVV10": -0.04, "HSE06-D3(BJ)": -0.06, "rev-vdW-DF2": -0.09, "RPBE": 0.2, "ωB97M-V": -0.07}, {"member": "fluorinated β-Ga₂O₃(010), with 11.6 F per nm²", "note": "F* + CH₃OH → OCH₃* + HF. It's on the prepared surface, which can rebuild to a lower form.", "r²SCAN+rVV10": -0.18, "HSE06-D3(BJ)": -0.22, "rev-vdW-DF2": -0.23, "RPBE": 0.05, "ωB97M-V": -0.21}, {"member": "α-cristobalite SiO₂(101) with 4.9 F per nm²", "note": "F* + CH₃OH → OCH₃* + HF.", "r²SCAN+rVV10": 0.28, "CCSD(T) on a cluster": 0.23, "HSE06-D3(BJ)": 0.22, "rev-vdW-DF2": 0.23, "RPBE": 0.43, "ωB97M-V": 0.22}, {"member": "β-ZrF₄(100)", "note": "F* + CH₃OH → OCH₃* + HF. Its own record lists a doubt.", "r²SCAN+rVV10": -0.05, "HSE06-D3(BJ)": -0.11, "rev-vdW-DF2": -0.07, "RPBE": 0.14, "ωB97M-V": -0.06}], "agreement": {"margin": 0.03, "all methods but RPBE and CCSD(T) on a cluster": {"on_each_member's_sign": {"agree": 5, "disagree": 0}, "on_each_pair's_order": {"agree": 9, "disagree": 0, "too_close_to_tell": 1}}, "all methods": {"on_each_member's_sign": {"agree": 2, "disagree": 3}, "on_each_pair's_order": {"agree": 9, "disagree": 0, "too_close_to_tell": 1}}, "HSE06-D3(BJ) against r²SCAN+rVV10": {"on_each_member's_sign": {"agree": 5, "disagree": 0}, "on_each_pair's_order": {"agree": 9, "disagree": 0, "too_close_to_tell": 1}, "mean_difference": -0.062, "mean_absolute_difference_as_percent_of_the_mean_size": 19.7, "mean_absolute_difference_in_changes_between_members_as_percent_of_their_mean_size": 8.8}, "rev-vdW-DF2 against r²SCAN+rVV10": {"on_each_member's_sign": {"agree": 5, "disagree": 0}, "on_each_pair's_order": {"agree": 9, "disagree": 0, "too_close_to_tell": 1}, "mean_difference": -0.034, "mean_absolute_difference_as_percent_of_the_mean_size": 10.8, "mean_absolute_difference_in_changes_between_members_as_percent_of_their_mean_size": 4.8}, "ωB97M-V against r²SCAN+rVV10": {"on_each_member's_sign": {"agree": 5, "disagree": 0}, "on_each_pair's_order": {"agree": 9, "disagree": 0, "too_close_to_tell": 1}, "mean_difference": -0.03, "mean_absolute_difference_as_percent_of_the_mean_size": 9.6, "mean_absolute_difference_in_changes_between_members_as_percent_of_their_mean_size": 4.0}, "RPBE against r²SCAN+rVV10": {"on_each_member's_sign": {"agree": 2, "disagree": 3}, "on_each_pair's_order": {"agree": 9, "disagree": 0, "too_close_to_tell": 1}, "mean_difference": 0.212, "mean_absolute_difference_as_percent_of_the_mean_size": 67.5, "mean_absolute_difference_in_changes_between_members_as_percent_of_their_mean_size": 9.2}}}]}